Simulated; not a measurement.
{"material": "amorphous Si₅₀Ba₂₅P₂₅ oxide", "nominal_atomic_percent": {"Ba": 8.7, "O": 65.22, "P": 8.7, "Si": 17.39}, "how_its_cells_were_made": "The learned potential PET-MAD-S 1.6 cooled 6 melts of about 100 atoms (starting temperature 4000 to 4400 K) at 88 to 96 K/ps, with its pressure corrected to DFT's, to 45% of their starting temperature, and then to 300 K in a few ps. VASP, in r²SCAN+rVV10 without spin, then relaxed each glass's atoms and volume at 0 K. Springs kept the hot anions from pairing. So fast a quench leaves more disorder than a real glass has, and the composition may really crystallise or unmix.", "cell": "Number 4 of 6. One cell's values scatter about the glass's.", "atoms_in_the_cell": {"Ba": 9, "O": 63, "P": 8, "Si": 17}, "structure": {"method": "A learned potential's quench, last relaxed in r²SCAN+rVV10 by our DFT code.", "cubic_cell_side_angstrom": 11.499, "positions_angstrom": {"Ba": [[8.59, 5.49, 6.13], [4.76, 7.33, 8.35], [7.97, 0.74, 10.87], [0.55, 8.57, 7.8], [10.63, 0.89, 5.42], [5.79, 11.26, 6.53], [2.18, 10.47, 2.84], [0.67, 6.93, 4.41], [3.36, 11.28, 10.27]], "O": [[4.1, 2.87, 5.7], [2.88, 7.12, 6.16], [6.97, 10.21, 3.01], [2.28, 3.53, 7.55], [9.56, 10.51, 3.49], [1.3, 10.53, 5.85], [10.17, 2.8, 2.97], [4.85, 8.67, 5.89], [10.3, 5.08, 4.32], [10.08, 10.15, 6.61], [8.01, 11.01, 8.33], [4.56, 3.14, 1.45], [8.08, 4.82, 11.36], [9.81, 2.08, 9.88], [0.82, 2.27, 9.88], [9.87, 7.84, 5.71], [3.08, 11.28, 7.56], [2.73, 8.56, 9.58], [5.59, 0.85, 9.72], [0.71, 4.43, 2.7], [2.9, 5.38, 9.45], [9.23, 7.17, 0.03], [3.57, 11.34, 5.08], [5.93, 7.82, 2.62], [4.58, 4.69, 7.5], [11.43, 8.74, 2.87], [3.05, 8.36, 4.0], [1.76, 3.79, 4.95], [1.57, 4.34, 11.46], [9.8, 9.64, 0.88], [7.25, 6.4, 4.17], [6.37, 9.22, 8.97], [1.83, 6.95, 11.32], [2.52, 2.33, 2.84], [8.65, 4.81, 8.81], [7.85, 0.54, 4.9], [8.73, 9.29, 9.98], [5.65, 5.38, 2.48], [4.08, 3.02, 9.47], [9.42, 1.05, 1.39], [6.31, 5.82, 9.53], [0.11, 0.79, 2.71], [1.87, 1.42, 6.0], [10.97, 3.71, 8.35], [8.38, 8.57, 7.6], [11.4, 2.5, 0.85], [4.04, 0.43, 1.55], [7.29, 8.94, 0.63], [8.68, 8.24, 2.7], [3.17, 4.86, 2.92], [11.2, 1.26, 7.89], [6.78, 3.18, 9.87], [2.27, 9.38, 0.4], [5.78, 2.36, 7.57], [6.53, 4.14, 5.69], [0.36, 8.74, 10.33], [7.95, 9.48, 5.33], [10.58, 5.18, 10.55], [3.91, 5.49, 0.44], [10.76, 6.29, 8.03], [4.72, 6.58, 4.48], [9.97, 5.17, 1.65], [2.44, 1.92, 0.28]], "P": [[3.83, 7.82, 5.17], [10.64, 1.66, 1.96], [2.5, 11.41, 6.15], [1.77, 8.47, 10.8], [7.8, 9.59, 8.73], [9.15, 9.04, 6.24], [5.95, 6.52, 3.52], [10.98, 2.25, 8.97]], "Si": [[4.34, 4.71, 1.8], [9.47, 5.57, 0.18], [5.57, 2.34, 9.19], [2.55, 5.54, 11.05], [2.04, 3.79, 3.35], [3.5, 1.89, 1.57], [1.15, 2.79, 11.37], [3.43, 4.15, 8.52], [5.36, 3.58, 6.51], [8.81, 8.7, 0.01], [2.53, 2.89, 6.08], [10.28, 5.1, 8.94], [10.58, 4.4, 2.93], [10.0, 9.26, 2.49], [7.38, 4.73, 9.88], [8.06, 10.7, 4.13], [7.2, 8.78, 2.26]]}}, "density": {"method": "The volume that VASP's r²SCAN+rVV10 gave after the learned potential's quench.", "known_error": "It was 4% from the measured density (root mean square) in 45 oxide glasses and dense films.", "g_per_cm3": 3.24}, "thermal_conductivity": {"method": "Calculated by the harmonic theory of Allen and Feldman, in r²SCAN+rVV10 without spin, by our plane-wave PAW DFT code. That relaxed the cell's atoms again at its volume, to 0.003 eV/Å, and found its force constants by perturbation theory, at 500 eV and Γ. They were interpolated to 4×4×4 wavevectors, with the long-ranged forces of the Born charges. A mode's diffusivity sums its couplings to the others by the heat flux, and we gave that sum's delta function a Gaussian's standard deviation of 1.4 meV, which is four spacings of the lower half of the modes. The modes have Bose–Einstein statistics, and the structure is frozen at every temperature. Anharmonicity, the long free paths of sound waves, any electrons' heat and a film's interfaces are left out.", "known_error": "It usually reads low, and it failed its check on films. For about 55 bulk oxide glasses at room temperature, it gave a median 0.8 of the measured value, and 0.65 to 1.1 for eight in ten. About a quarter of those were measured as diffusivities, which we multiplied by our own heat capacities. For 19 oxide and nitride films the median was 0.8 too, but that range was 0.5 to 1.6, and it predicted the changes between one laboratory's films no better than assuming none. In–Zn and In–Ga–Zn oxides read 0.45 to 0.75, and no oxide of Hf or Zr could be checked. Other temperatures are nearly unchecked, and the cold values can be much lower still, as Si₃N₄'s was at 100 K.", "at_300_k_w_per_m_k": 0.47, "along_x_y_and_z_at_300_k_w_per_m_k": [0.451, 0.373, 0.585], "by_temperature_w_per_m_k": {"100 K": 0.297, "150 K": 0.364, "200 K": 0.409, "250 K": 0.443, "300 K": 0.47, "400 K": 0.508, "500 K": 0.534, "600 K": 0.552}}, "dielectric_response": {"method": "Perturbation theory in r²SCAN+rVV10 by our DFT code, on a shifted 2×2×2 mesh, with the ions' part from the harmonic modes at Γ. One soft mode can dominate that part in a cell.", "known_error": "These weren't themselves checked against measurements. In 356 oxide cells both constants were a median 2% above those of a method in VASP, whose static constant erred by about 25% against measured oxides. That one was 1.6 to 1.8 times too high for five of nine films with much La or Zr, and only 0.4 to 0.6 of the four highest measured constants, those of Nb₂O₅, SrTa₂O₆, LaLuO₃ and a bismuth borate.", "electronic_dielectric_constant": 2.43, "static_dielectric_constant": 6.52, "mean_born_charges_e": {"Ba": 2.64, "O": -1.65, "P": 3.37, "Si": 3.12}}, "run_times": ["r²SCAN+rVV10 relaxation, perturbation theory with a field and Allen–Feldman sums in our DFT code (97 atoms): 452 s on 16 vCPUs (AMD EPYC)."]}